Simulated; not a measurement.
{"formula": "ScSbSe3", "space_group": "P2_1/m", "property": "point defect", "of": {"defect": "Se vacancy", "site": ["Se", "2e", 0.397, 0.25, 0.1587]}, "method": {"name": "r²SCAN+rVV10 supercell at one k-point, searched from several starting structures in PBEsol, corrected for its size, and set against HSE06's band edges", "program": "VASP 6.6.1, with our DFT code for the band edges and the permittivity, and pydefect 0.10.1 for the correction", "known_error": "Seven anion vacancies' levels were 0.6 eV from measured ones on average; formation energies were 0.5 eV off for Schottky and Frenkel pairs, nearly all in halides, and a like calculation of neutral oxygen vacancies was 0.8 eV off."}, "notes": ["Charges from +2 to 0 were calculated, in a supercell of 50 atoms whose images lie 10.5 Å apart. There, at one mean-value k-point, away from Γ, VASP relaxed nine defect structures with PBEsol, and then, with r²SCAN+rVV10, the best at each charge that the defect held. A relaxation stops, often at its first step in the second functional, once it is predicted to gain under 4 meV more in the first or 8 meV in the second, and that gain is counted. One that runs out of steps may have up to 50 meV left. The size correction (after Kumagai and Oba) uses a static permittivity of 8 to 26 by axis. Of three sites it is on the one that is lowest at a charge of +2, by 0.25 and 0.48 eV in PBEsol. Its other charges were started only there, and on another site its levels may differ.", "The remaining notes are on the crystal's structure and ground state.", "Without spin–orbit coupling, a narrow gap in r²SCAN+rVV10 of a compound of Sb, Te, Hg or Tl can be too wide as well as too narrow."], "caution": "Some of these results are doubtful; see the notes after them.", "values": {"host_band_gap_eV": 1.13, "stable_charges": [0], "further_charges_may_be_stable": true, "transition_levels": [], "formation_energy_with_fermi_level_at_valence_band_top_eV": {"0": 1.75}, "formation_energy_with_fermi_level_in_mid_gap_eV": 1.75, "growth_for_these_energies": {"favours_the_defect": "most", "chemical_potentials_from_elements_at_0_K_eV": {"Se": -0.48}, "in_equilibrium_with": ["the phases into which the crystal would decompose, in its place", "elemental Sb", "solid Sb₂Se₃ from the Materials Project"]}, "opposite_growth": {"chemical_potentials_from_elements_at_0_K_eV": {"Se": -0.01}, "in_equilibrium_with": ["the phases into which the crystal would decompose, in its place", "solid Sb₂Se₃ from the Materials Project", "solid SbSe₂ (structure by analogy)"], "adds_to_formation_energy_eV": 0.47}}, "structure": {"cell": {"a": 7.007, "b": 3.888, "c": 9.657, "beta": 89.94}, "sites": [["Sc", "2e", 0.0688, 0.25, 0.326], ["Sb", "2e", 0.4195, 0.25, 0.7017], ["Se", "2e", 0.0876, 0.25, 0.8323], ["Se", "2e", 0.397, 0.25, 0.1587], ["Se", "2e", 0.7772, 0.25, 0.5095]], "relaxed_in": "r²SCAN+rVV10", "starting_structure": "a calculated one from the Alexandria database"}, "ground_state": {"method": "r²SCAN+rVV10", "program": "our DFT code", "energy_above_hull_meV_per_atom": 27, "magnetic_order": "none"}, "notes_on_the_results": {"notes": ["Aligned by the mean electrostatic potential, HSE06's valence-band top lies 0.10 eV below r²SCAN+rVV10's, and its conduction-band bottom 0.26 eV above r²SCAN+rVV10's, whose gap is 0.78 eV with the supercell's settings. These values leave out spin–orbit coupling, which narrows the ground state's gap by 0.04 eV. Unless it is said below, a deep level stays put while those edges move, so its depth changes by that edge's shift.", "At a charge of +2, its 2 nearest Sb (at first 2.69 Å away) move about 0.2 Å outwards, and its nearest Sc (at first 2.81 Å away) moves about 0.25 Å outwards. At a charge of 0, its 2 nearest Sb (at first 2.69 Å away) move about 0.2 Å inwards, and its nearest Sc (at first 2.81 Å away) moves about 0.25 Å outwards.", "These energies put the crystal 27 meV per atom above its competing phases of other formulas, which is within the functional's error, so it is taken as level with them, which narrows the chemical potentials' range or fixes them.", "The following capture's numbers are only for information, and aren't settled, since the energy of one of its two charges isn't. At a charge of +2 the defect can capture an electron from the conduction-band bottom, which frees 0.97 eV. The atoms then move, by 5.8 amu^½ Å in mass-weighted distance, and give 0.40 eV to phonons, so the emission peaks at 0.58 eV. Of that relaxation, 0.04 eV is the correction for the cell's size, mostly for the ions' polarisation beyond it. The motion and its forces are only those within the cell. By the forces that set off that motion, the phonons' mean energy is 16 meV, and so the Huang–Rhys factor is 25. That makes the band 0.19 eV wide at half its height in the cold, and 0.34 eV at 300 K. The two states' parabolas cross 0.21 eV up, which is the classical barrier to capture without light. Any error in HSE06's gap passes into these energies. This capture is at the level (+2/+1), 0.16 eV above the valence-band top and 0.97 eV below the conduction-band bottom. That isn't among the levels above, since the state at a charge of +1 misses being stable by 0.13 eV where it comes nearest. In that state, with one unpaired electron and 44% of the atoms' spin on two Sb, its 2 nearest Sb (at first 2.69 Å away) move about 0.1 Å inwards, and its nearest Sc (at first 2.81 Å away) moves about 0.25 Å outwards.", "No run was made at a negative charge, since the search stops where PBEsol shows no level of the defect's own for more electrons, so such a state isn't ruled out. Not every starting structure settled in the search for a distortion that traps an electron at a charge of +2, so a lower state at a charge of +1 may have been missed.", "The charge +1 misses being stable by 0.13 eV. But its hole is taken to move with the valence-band top from r²SCAN to HSE06, which adds 0.10 eV, while those at +2 aren't, in much the same structure. So it may be stable, and its energy and levels aren't settled. With the Fermi level at the conduction-band bottom, Sb on Se's site and a distant vacancy of Sb together cost 3.0 eV less, so there this vacancy may turn into such a pair. Whether a charge more positive than 0 is stable isn't known, since that turns on an energy that this method can't give.", "These numbers aren't settled, and are only for information. With the Fermi level at the valence-band top, the formation energy came out at 1.69 eV at a charge of +2 and 1.85 eV at +1. Counted from the valence-band top, the runs put the level (+2/0) at 0.03 eV."]}, "run_times": {"this_property": ["Our DFT code, r²SCAN single point, 2 runs (10 atoms): 7 s (36 k-points) and 13 s (144 k-points) on 4 vCPUs (AMD EPYC).", "Our DFT code, r²SCAN single point with band energies (10 atoms, 96 k-points, bands at 139 k-points): 12 s on 16 vCPUs (AMD EPYC).", "Our DFT code, r²SCAN single point with band energies, 2 runs (10 atoms): 13 s (72 k-points, bands at 4 k-points) and 18 s (96 k-points, bands at 40 k-points) on 4 vCPUs (AMD EPYC).", "Our DFT code, HSE06 single point with band energies (10 atoms, 72 k-points, bands at 2 k-points): 2.9 min on 16 vCPUs (AMD EPYC).", "Our DFT code, r²SCAN DFPT Γ-point phonons, permittivity and Born charges with their ground state (10 atoms, 96 k-points, further k-points of its own for the field's response): 82 s on 16 vCPUs (AMD EPYC).", "pydefect, finite-size charge corrections, 10 runs: 2 to 4 s each on 4 vCPUs (AMD EPYC), summing to 26 s.", "Its runs, timed or not, include those on the perfect crystal, and any on an element, but not those behind its hull of competing phases."]}}